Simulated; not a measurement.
{"formula": "La4Ni3O10", "space_group": "I4/mmm", "property": "electric field gradients and quadrupole couplings", "method": {"name": "r²SCAN+U (U = 2.4 eV on Ni)", "program": "our DFT code", "known_error": "In our tests on 74 crystals, none a known magnet or with a U, 83 quadrupole couplings lay typically 10% from the measured ones, but small ones can be far off, and in four salts with nearly degenerate d orbitals Fe's Mössbauer splittings were mostly 1.6 to 3 times too large."}, "notes": ["The gradients are for atoms at rest. Vzz is the tensor's principal value of largest size. A coupling is the size of eQVzz/h, for the isotope's tabulated quadrupole moment Q (Stone, IAEA, INDC(NDS)-0833, 2021). A site's number counts its element's sites in the structure's order.", "The gradients are those of the magnetic state, whose order, uneven filling of the orbitals or slight distortion can give a site a gradient or an asymmetry that the structure's symmetry forbids. Where it makes a site's atoms differ, the largest is given. An NQR line leaves out the hyperfine field of that order, which would split it.", "The remaining notes are on the crystal's structure and ground state.", "A measured crystal that otherwise matches it is reported with a distortion to a lower symmetry, which the calculated one lacks.", "A real form can lie above another if it is made at high pressure or temperature. DFT can also misrank two forms, as r²SCAN puts rutile above anatase, and hcp Co above bcc.", "r²SCAN+U can choose the wrong magnetic order, or give one to a crystal that really has none."], "caution": "Some of these results are doubtful; see the notes after them.", "structure": {"cell": {"a": 3.845, "c": 27.942}, "sites": [["La", "4e", 0, 0, 0.3017], ["La", "4e", 0, 0, 0.433], ["Ni", "2a", 0, 0, 0], ["Ni", "4e", 0, 0, 0.1397], ["O", "4c", 0, 0.5, 0], ["O", "4e", 0, 0, 0.0682], ["O", "4e", 0, 0, 0.2165], ["O", "8g", 0, 0.5, 0.1392]], "relaxed_in": "r²SCAN+U (U = 2.4 eV on Ni)", "starting_structure": "a calculated one from the Materials Project"}, "values": {"sites": {"La1": {"Vzz_1e21_V_per_m2": -15.1, "asymmetry": 0.0, "Vzz_axis": "along c (towards a neighbouring O)", "isotope": "139La", "quadrupole_coupling_size_MHz": 75.1, "highest_NQR_line_MHz": 16.1}, "La2": {"Vzz_1e21_V_per_m2": 2.43, "asymmetry": 0.0, "Vzz_axis": "along c", "isotope": "139La", "quadrupole_coupling_size_MHz": 12.1, "highest_NQR_line_MHz": 2.6}, "Ni1": {"Vzz_1e21_V_per_m2": -0.19, "asymmetry": 0.0, "isotope": "61Ni", "quadrupole_coupling_size_MHz": 0.744, "highest_NQR_line_MHz": 0.372}, "Ni2": {"Vzz_1e21_V_per_m2": 2.03, "asymmetry": 0.0, "isotope": "61Ni", "quadrupole_coupling_size_MHz": 7.96, "highest_NQR_line_MHz": 3.98}, "O1": {"Vzz_1e21_V_per_m2": 10.2, "asymmetry": 0.09, "isotope": "17O", "quadrupole_coupling_size_MHz": 6.32, "highest_NQR_line_MHz": 1.89}, "O2": {"Vzz_1e21_V_per_m2": 9.57, "asymmetry": 0.0, "isotope": "17O", "quadrupole_coupling_size_MHz": 5.93, "highest_NQR_line_MHz": 1.78}, "O3": {"Vzz_1e21_V_per_m2": 0.48, "asymmetry": 0.0, "isotope": "17O", "quadrupole_coupling_size_MHz": 0.299, "highest_NQR_line_MHz": 0.09}, "O4": {"Vzz_1e21_V_per_m2": 8.38, "asymmetry": 0.06, "isotope": "17O", "quadrupole_coupling_size_MHz": 5.19, "highest_NQR_line_MHz": 1.56}}}, "ground_state": {"method": "r²SCAN+U", "program": "our DFT code", "energy_above_hull_meV_per_atom": 12, "magnetic_order": "ferromagnetic", "kind_of_order_is_decided_in_this_method": false}, "notes_on_the_results": {"notes": ["The gradient at Ni1 and Ni2 is less sure than the known error says. In our repeats of gradients over 0.3 × 10²¹ V/m² that passed our other checks, our DFT code's and VASP's sizes differed by over a quarter at 17 of 48 sites of Ni and 12 of 44 of Ir, against 4% of all others.", "At Ni1, Ni2, O1, O2, O3 and O4, a coarser mesh of k-points may change the gradient by up to a quarter, or by 0.04 × 10²¹ V/m² where it is small.", "The remaining notes are on the crystal's structure and ground state.", "The crystal lies 12 meV per atom above another structure of this formula, a measured one (COD 1521522) in space group Cmce.", "The magnetic order is undecided, since the lowest states are too close to rank with confidence.", "The Ni ions lie on a symmetry axis and, by a rough count from the net moment, may have their d level partly filled, and no run started from a Jahn–Teller distortion that alternates from ion to ion. So r²SCAN+U could have missed a gap that needs such a distortion, or an order of the orbitals or charges.", "The electrons with a U may settle in several states, and this is the lowest that a search found in this cell.", "The crystal comes out as a metal with its U, which suits insulators: a U favours moments, and an order of charges or orbitals that would open a gap can be missed."]}, "run_times": {"this_property": ["Our DFT code, r²SCAN+U single point with electric field gradients, 2 runs (17 atoms, spin-polarised): 48 s (484 k-points) and 68 s (1,152 k-points) on 16 vCPUs (AMD EPYC)."]}}